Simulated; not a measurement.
{"what": "Modifying a surface, as before an etch: O replaced by S, on bare tetragonal SrTiO₃(001), TiO₂-ended", "coverage": "1 exchange in the cell, which is 0.8 per nm², or 1/4 for each (1×1) cell of the unreconstructed face (a tetragonal cell, with twice the cubic one's area)", "series": "The coverage changes, through 1, 3, 6, 9, 12 and 18 in the cell.", "method": "Plane-wave PAW DFT in our DFT code, with a smooth cutoff centred on 570 eV, a Γ-centred 2×2 mesh, a dipole correction, and Gaussian smearing of 0.02 eV, extrapolated to zero. Slabs and gases were relaxed in r²SCAN+rVV10. RPBE, rev-vdW-DF2 and HSE06 are single points on the r²SCAN+rVV10 structures and lattice, and of those only rev-vdW-DF2 has dispersion. The cell keeps the untreated lattice, so a modified layer can be strained. Energies have no zero-point, thermal or spin–orbit terms, and none is a barrier. Each slab's energy had a search for lower electronic states, spin-polarised ones included (a lighter one in HSE06). Each gas is the lowest of a few shapes, in each functional's own lowest spin, which needn't be the measured ground state.", "starting_surface": "Sr₁₆Ti₂₄O₆₄, over 121.1 Å². The slab was cut from the bulk crystal, with 5 planes, of which the lowest 2 are held. Its back is bare and relaxed. This slab is the plain cut of the crystal's low-temperature form, and leaves out any reconstruction of the real face.", "search": "Basin hopping with short anneals, on the learned potentials PET-MAD-XS and PET-MAD-S (1.6), which have no spin, tried 5,344 structures, with the added atoms on the surface, in its bonds and beneath it. The lowest structures at a neighbouring coverage (after a further search) were also tried here, first on a learned potential. The structure shown was missed by this coverage's own search, and found by a further search from a neighbouring coverage's lowest. The surface's own atoms could move, but none was added or lost beyond the exchange, which fixes only the net composition. A structure didn't count if a molecule had come off, if two like added atoms had bonded, if one lay among the held atoms, or if it stood over 6 Å above the starting top. DFT calculated 6 of them and relaxed 5, with PET-MAD-S choosing the optimiser's steps. The lowest in this cell needn't be the real surface's form, nor one that it can reach.", "known_errors": "This surface's values haven't been checked against measurements. On elemental metals, r²SCAN+rVV10 overbound 14 measured adatoms by a mean 12% of their bonds (0.41 eV), and RPBE erred by 5%. Against nine measured enthalpies of reactions among main-group gases, the bare electronic energies were off by a mean 2% (0.16 eV) in r²SCAN+rVV10, 8% in RPBE, 5% in rev-vdW-DF2 and 2% in HSE06. Against four of tungsten's fluorides, which also lack spin–orbit coupling, r²SCAN+rVV10 overbound by a mean 7% (0.9 eV). Removal energies haven't been checked against measurements, and aren't etch rates. They can jump by several eV between coverages, with how well the hole heals. Of about 1,600 whose remaining atoms another calculation also reached, a fifth were over 10% lower with the rest in its lowest known form. RPBE's removal energies can be far below the others'. In one test each on Si, TiN and HfO₂, relaxing the slabs in RPBE at its own volume raised them by 1, 5 and 19% (up to 0.65 eV), which closed under a fifth of that difference. A second search, twice as hard and from another seed, ended over 0.05 eV a cell above or below the first in 3 of 78 plain overlayers, and in 33 of 76 rebuilt layers. Those 33 differed by a median 3% of the mean reaction energy (0.04 eV), and four by over 10%. On the same structures and one k-point, VASP differed from our DFT code by a mean 0.7% in both 173 reaction energies (0.01 eV) and 100 removal energies (0.03 eV). Lower structures can still have been missed. A rebuilt layer's shift of levels depends on the structure that its search ended in, which all the methods share. In 76 such layers a second search moved it by a mean 22% (0.24 eV) in r²SCAN+rVV10, and by up to 2 eV, with a change of sign. It moved 78 plain overlayers' shifts by a mean 4%, and seven of those by 0.05 to 0.5 eV.", "lowest_structure_in_r²SCAN+rVV10": "Back bonds broken in the cell, besides those of the atoms that were exchanged: 22. Added atoms that lie beneath a neighbour: 0. Atoms other than H, N, O, S and halogens that lie over 1.2 Å from the starting places that they best match: 1 Sr (up to 8.6 Å; 1 lifted by over 1.5 Å, and at most 3.7) and 2 Ti (up to 4.0 Å). New bonds among the surface's own atoms: 5 Ti–O and 5 Sr–O.", "reaction_energies_eV (negative is downhill)": [{"reaction": "O(surface) + H₂S(g) → S(surface) + H₂O(g)", "mean_from_the_starting_surface": {"r²SCAN+rVV10": 0.05, "RPBE": -2.18, "rev-vdW-DF2": -0.33, "HSE06": -1.28}, "methods_on_its_sign": "they disagree"}, {"reaction": "O(surface) + 1/2 S₂(g) → S(surface) + 1/2 O₂(g)", "mean_from_the_starting_surface": {"r²SCAN+rVV10": 1.72, "RPBE": -0.59, "rev-vdW-DF2": 1.33, "HSE06": 0.4}, "methods_on_its_sign": "they disagree, though the two with dispersion agree"}], "the_modified_layer": {"about": "All in r²SCAN+rVV10, as means over each group. For the surface's own atoms, two numbers are the values before and after the modification. Bonds are judged by distance. A back bond joins two of the starting surface's atoms, other than H and terminal groups, and counts as broken once it's 25% longer or another atom has gone into it. ICOHP (more negative for a stronger covalent bond, and not a bond energy) and the bond order ICOBI come from our DFT code's own, still provisional projection, and compare only between bonds of the same elements. Bader's charges are left out where their basins are in doubt. Löwdin's depend on the projection, and show only trends.", "added_atoms": [{"atoms": "1 S, bonded to 4 Sr and 1 Ti", "height_over_those_Å": 1.16, "Bader_charge_e": -1.39, "Löwdin_charge_e": -1.12, "S–Ti": {"length_Å": 2.629, "ICOHP_eV": -2.47, "ICOBI": 0.55}, "S–Sr": {"length_Å": 3.004, "range_Å": [2.95, 3.03], "ICOHP_eV": -1.08, "ICOBI": 0.16}}], "lowest_and_highest_added_atom_over_the_starting_top_Å": [-1.24, -1.24], "mean_distance_to_the_nearest_like_added_atom_Å": {"S": 11.0}, "the_surface's_atoms": [{"atoms": "4 Sr, bonded to 1 S of the added atoms", "rise_Å": -0.19, "Bader_charge_e": [1.62, 1.6], "change_of_Löwdin_charge_e": -0.03, "back_bonds_an_atom": {"before": 8.0, "kept": 6.0, "broken": 1.5, "lost_in_the_exchange": 0.5, "new": {"O": 2.8}}, "kept_back_bonds": {"to": "O", "length_Å": [2.697, 2.704], "ICOHP_eV": [-0.58, -0.57], "ICOBI": [0.064, 0.065]}}, {"atoms": "1 Ti, bonded to 1 S of the added atoms", "rise_Å": 0.03, "Bader_charge_e": [2.34, 2.27], "change_of_Löwdin_charge_e": -0.06, "back_bonds_an_atom": {"before": 6.0, "kept": 5.0, "lost_in_the_exchange": 1.0}, "kept_back_bonds": {"to": "O", "length_Å": [1.956, 1.946], "ICOHP_eV": [-4.59, -4.67], "ICOBI": [0.669, 0.694]}}], "broken_back_bonds_in_the_cell": 22}, "levels_eV": {"about": "The edges are the highest filled and lowest empty levels on the mesh, from the vacuum over the top face. The whole slab's are often states of its untreated back, so the upper half's take only levels with a third or more of their weight above about the starting slab's middle, and can jump by 1 eV or more as a level crosses that share. They are a thin slab's, which may be surface states, and aren't the bulk's ionisation energy or electron affinity.", "edges": {"r²SCAN+rVV10": {"before": {"whole_slab": [-5.5, -3.78], "upper_half": [-5.5, -3.78]}, "after": {"whole_slab": [-4.8, -3.17], "upper_half": [-5.61, -3.17]}}, "HSE06": {"before": {"whole_slab": [-6.16, -3.3], "upper_half": [-6.16, -3.3]}, "after": {"whole_slab": [-5.49, -2.7], "upper_half": [-6.03, -2.7]}}}, "rise_of_the_vacuum_level_over_the_held_atoms'_potential": {"r²SCAN+rVV10": -0.7, "RPBE": -0.64, "rev-vdW-DF2": -0.7, "HSE06": -0.67}}, "other_structures": {"others_that_r²SCAN+rVV10_relaxed_to_within_0.01_to_0.2_eV_a_cell": 3, "some_with_other_sites_or_bonds (which needn't be the next lowest)": [{"r²SCAN+rVV10_energy_above_this_one_eV_a_cell": 0.06, "added_atoms": "1 S bonded to 2 Ti. Broken bonds of the surface's own: 0."}, {"r²SCAN+rVV10_energy_above_this_one_eV_a_cell": 0.06, "added_atoms": "1 S bonded to 2 Ti. Broken bonds of the surface's own: 1. New ones: 1."}]}, "structure": {"about": "Relaxed in r²SCAN+rVV10, in Cartesian Å, and without its 40 deepest atoms.", "cell": [[11.005, 0.0, 0.0], [0.0, 11.005, 0.0], [0.0, 0.0, 27.0]], "added": ["S 2.67 2.75 8.55"], "others": ["O 8.54 2.75 11.80", "O 2.33 8.25 11.71", "Sr 10.96 2.75 11.61", "O 0.94 5.26 11.38", "O 0.94 0.24 11.37", "Ti 2.27 6.54 10.98", "Ti 2.27 9.97 10.98", "O 3.92 5.86 10.43", "O 3.92 10.64 10.43", "Ti 8.14 2.75 10.16", "O 6.87 6.90 9.96", "O 6.87 9.61 9.94", "O 6.72 1.39 9.90", "O 6.73 4.12 9.89", "O 9.57 6.91 9.87", "O 9.80 1.43 9.86", "O 9.57 9.60 9.85", "O 9.80 4.07 9.85", "Ti 10.79 5.61 9.79", "Ti 10.80 10.90 9.79", "Ti 5.67 5.60 9.74", "Ti 5.67 10.92 9.74", "Ti 8.15 8.25 9.63", "O 1.42 6.79 9.48", "O 1.42 9.71 9.47", "O 5.41 5.47 7.95", "O 5.41 0.05 7.95", "O 10.95 5.44 7.89", "O 10.96 0.08 7.89", "O 8.26 8.24 7.88", "O 8.23 2.75 7.85", "Sr 0.15 8.25 7.80", "Sr 5.60 2.75 7.80", "Sr 2.83 5.65 7.75", "Sr 2.83 10.84 7.75", "Sr 8.26 5.44 7.75", "Sr 8.27 0.05 7.75", "Sr 10.84 2.75 7.74", "O 2.83 8.25 7.70", "Ti 2.85 8.24 5.97", "O 4.10 4.11 5.96", "O 9.60 9.63 5.95", "O 4.09 1.40 5.95", "Ti 8.24 2.74 5.95", "O 9.60 6.90 5.94", "O 6.83 4.14 5.93", "Ti 2.81 2.73 5.92", "O 6.83 1.38 5.92", "O 1.34 4.12 5.92", "Ti 0.05 11.00 5.91", "Ti 0.05 5.48 5.91", "O 1.34 9.65 5.91", "O 1.34 1.39 5.91", "O 1.33 6.87 5.90", "O 9.58 4.15 5.89", "Ti 5.53 10.90 5.89", "Ti 5.52 5.57 5.88", "O 9.58 1.37 5.88", "O 6.91 9.68 5.88", "Ti 8.28 8.23 5.87", "O 6.90 6.84 5.86", "O 4.10 9.71 5.78", "O 4.09 6.79 5.77"]}, "run_times": ["r²SCAN+rVV10 relaxation of the starting surface in our DFT code, with other functionals' single points (104 atoms): 1,175 s on 16 vCPUs (Intel Xeon).", "r²SCAN+rVV10 relaxations of a gas in our DFT code, with other functionals' single points, 4 runs (2 to 3 atoms): 143 to 800 s each on 8 vCPUs (AMD EPYC).", "relaxations with the treatment undone, on the learned potential PET-MAD-S (1.6): 156 s on 16 vCPUs (AMD EPYC 9755).", "HSE06 single points in our DFT code, from r²SCAN+rVV10's states, 2 runs (104 atoms): 46 to 51 s each on one H100.", "basin hopping on the learned potentials PET-MAD-XS and PET-MAD-S (1.6), 3 runs (104 atoms): 847 to 1,204 s each on 16 vCPUs (AMD EPYC, Intel Xeon).", "r²SCAN+rVV10 relaxations of a coverage's candidates in our DFT code, with other functionals' single points, 2 runs (104 atoms): 1,372 to 2,200 s each on 16 vCPUs (AMD EPYC 9755, Intel Xeon 6975P-C).", "relaxations with a learned potential, and not DFT (104 atoms): 2 s on one shared H100."]}